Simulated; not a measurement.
{"formula": "TiS3", "space_group": "P2_1/m", "property": "point defect", "of": {"defect": "S vacancy", "site": ["S", "2e", 0.6227, 0.25, 0.8254]}, "method": {"name": "r²SCAN+rVV10 supercell at one k-point, searched from several starting structures in PBEsol, corrected for its size, and set against HSE06's band edges", "program": "VASP 6.6.1, with our DFT code for the band edges and the permittivity, and pydefect 0.10.1 for the correction", "known_error": "Seven anion vacancies' levels were 0.6 eV from measured ones on average; formation energies were 0.5 eV off for Schottky and Frenkel pairs, nearly all in halides, and a like calculation of neutral oxygen vacancies was 0.8 eV off."}, "notes": ["Only the nearest neighbours are listed, so longer bonds may be left out."], "caution": "Some of these results are doubtful; see the notes after them.", "values": {"host_band_gap_eV": 1.09, "stable_charges": [0], "transition_levels": [], "formation_energy_with_fermi_level_at_valence_band_top_eV": {"0": 0.23}, "formation_energy_with_fermi_level_in_mid_gap_eV": 0.23, "growth_for_these_energies": {"favours_the_defect": "most", "chemical_potentials_from_elements_at_0_K_eV": {"S": -0.1}, "in_equilibrium_with": ["solid TiS₂ from the Materials Project"]}, "opposite_growth": {"chemical_potentials_from_elements_at_0_K_eV": {"S": 0.0}, "in_equilibrium_with": ["elemental S"], "adds_to_formation_energy_eV": 0.1}}, "structure": {"cell": {"a": 4.996, "b": 3.403, "c": 8.818, "beta": 97.44}, "sites": [["Ti", "2e", 0.2155, 0.25, 0.3476], ["S", "2e", 0.0293, 0.25, 0.822], ["S", "2e", 0.6227, 0.25, 0.8254], ["S", "2e", 0.7381, 0.25, 0.4498]], "relaxed_in": "r²SCAN+rVV10", "starting_structure": "a measured one from the Crystallography Open Database"}, "ground_state": {"method": "r²SCAN+rVV10", "program": "our DFT code", "energy_above_hull_meV_per_atom": 0, "magnetic_order": "none"}, "notes_on_the_results": {"notes": ["Charges from +2 to −2 were calculated, in a supercell of 48 atoms whose images lie 9.6 Å apart. There, at one mean-value k-point, away from Γ, VASP relaxed twelve defect structures with PBEsol, and then, with r²SCAN+rVV10, the best at each charge that the defect held. A relaxation stops, often at its first step in the second functional, once it is predicted to gain under 4 meV more in the first or 8 meV in the second, and that gain is counted. One that runs out of steps may have up to 50 meV left. The size correction (after Kumagai and Oba) uses a static permittivity of 7 to 21 by axis, from our DFT code's perturbation theory with r²SCAN. That functional gives this crystal a direct gap of only 0.52 eV, so the permittivity is a rough one, from a coarse k-mesh that avoids the points of high symmetry. Of three sites it is on the one that is lowest at a charge of 0, by 0.00 and 2.21 eV in PBEsol. Its other charges were started only there, and on another site its levels may differ.", "Aligned by the mean electrostatic potential, HSE06's valence-band top lies 0.25 eV below r²SCAN+rVV10's, and its conduction-band bottom 0.35 eV above r²SCAN+rVV10's, whose gap is 0.48 eV with the supercell's settings. Unless it is said below, a deep level stays put while those edges move, so its depth changes by that edge's shift.", "The defect is neutral at every Fermi level, with no level in the gap.", "At a charge of 0, one S atom nearby moves 1.0 Å, to lie between two empty sites, and then has 2 Ti at 2.32 Å.", "The remaining notes are on the crystal's structure and ground state.", "Learned potentials relaxed some other structures of this formula and put them higher, and DFT didn't calculate them, so one may still be lower.", "In r²SCAN+rVV10, a gap as narrow as this crystal's is often half the real one, or less."]}, "run_times": {"this_property": ["Our DFT code, r²SCAN single point, 2 runs (8 atoms): 4 s (72 k-points) and 7 s (288 k-points) on 4 vCPUs.", "Our DFT code, r²SCAN single point with band energies, 4 runs (8 atoms, 150 k-points): from 5 s (bands at 4 k-points) to 11 s (bands at 244 k-points) on 4 vCPUs, summing to 31 s.", "Our DFT code, HSE06 single point with band energies (8 atoms, 120 k-points, bands at 2 k-points): 48 s on 16 vCPUs (AMD EPYC).", "Our DFT code, r²SCAN DFPT permittivity and Born charges with their ground state (8 atoms, 70 k-points): 3.3 min on 4 vCPUs (Intel Xeon 6975P-C).", "Our DFT code, r²SCAN DFPT Γ-point phonons with their ground state (8 atoms, 70 k-points): 9.9 min on 4 vCPUs (Intel Xeon 6975P-C).", "pydefect, finite-size charge corrections, 8 runs: 2 to 3 s each on 4 vCPUs, summing to 20 s.", "Its runs, timed or not, include those on the perfect crystal, and any on an element, but not those behind its hull of competing phases."]}}